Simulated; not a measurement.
{"formula": "Co4GaSe8", "space_group": "F-43m", "property": "phonon-limited electrical resistivity", "method": {"name": "An attempt at harmonic phonons and their coupling to the electrons by linear response in r²SCAN, without spin–orbit coupling, and then at the Boltzmann equation, whose result our own script scales to the converged plasma energy", "program": "dft"}, "notes": ["The DFT code relaxed the crystal again in r²SCAN, where its volume is the same. Linear response gave its harmonic phonons and their coupling to the electrons, on a mesh that stands for a supercell 14 Å wide. The electrons' smearing of 0.4 eV, with which the phonons were calculated, can hide a weak charge-density wave. For the sums over the Fermi surface, the phonons and their coupling were interpolated onto a much denser mesh.", "Spin fluctuations are left out, and if they are strong here they would add to the resistivity."], "caution": "Some of these results are doubtful; see the notes after them.", "values": {"resistivity_300K_microohm_cm": null}, "structure": {"cell": {"a": 10.051}, "sites": [["Co", "16e", 0.3792, 0.3792, 0.3792], ["Ga", "4a", 0, 0, 0], ["Se", "16e", 0.1387, 0.1387, 0.1387], ["Se", "16e", 0.6117, 0.6117, 0.6117]], "relaxed_in": "r²SCAN", "starting_structure": "a calculated one from the Alexandria database"}, "ground_state": {"method": "r²SCAN", "program": "dft", "energy_above_hull_meV_per_atom": 28, "magnetic_order": "none"}, "notes_on_the_results": {"notes": ["No value is given. It is a semimetal or a poor metal, with a plasma energy of 1.4 eV in r²SCAN, whose few carriers depend too much on the functional and the mesh.", "Its electrons' mean free path would be only a few atomic spacings, where the Boltzmann equation fails. The run's numbers follow all the same. They may be far off.", "By the Boltzmann equation, phonons give a perfect crystal 750 μΩ cm at 300 K.", "Carriers, in r²SCAN: a plasma energy of 1.38 eV, 0.71 states per eV per atom at the Fermi level, and a root mean square speed of 0.14 × 10⁶ m/s.", "Scattering: λ = 1.14, and λ_tr = 1.15 with each collision counted by how much it turns the current. Half of λ_tr comes from phonons under 12.1 meV. The lifetime, by Drude's formula, is 3.44 fs.", "In μΩ cm, the resistivity is 1207 λ_tr over the square of the plasma energy in eV, times 0.96 for how fully 300 K excites the phonons, and times 1.06 for the rest: the current favours the states that scatter least, and the bands change within kT of the Fermi level. With only the temperature and the phonons' excitation changed, as in Ziman's formula, it rises by 0.359% per K at 300 K, and falls to 130 μΩ cm at 77 K, where that formula errs high. Half of the resistivity at 77 K comes from phonons under 9.3 meV.", "The mean free path, weighted by the current, is 0.563 nm. That is so short that a real crystal's resistivity would begin to saturate, below this value. A square wire 8 nm wide along an edge of the cubic cell would have 797 μΩ cm, if its walls scatter every electron diffusely. Wires in other directions may differ: in our two tests on cubic metals, they gave up to 7% more in NiAl, and about twice as much in ReO₃.", "By Drude's formula, the resistivity is scaled from the plasma energy on the Fermi surface's mesh to the converged one. The mean free path isn't scaled, and its change with the mesh isn't given. With an eighth of the points on the mesh for the Fermi surface, the resistivity comes out within 1%, and the wire's differs by under 1%. The full mesh's density of states is within 3% of the converged one. The phonons' own mesh wasn't refined.", "The remaining notes are on the crystal's structure and ground state.", "The ground state's Fermi level lies about 0.1 eV below a gap of about 0.5 eV, with 1 hole between them for every 13 atoms."], "on_the_method": {"known_error": "In our tests it gave 0.35 to 1.6 times the measured resistivities of 37 compounds, and typically 0.85 times. Those runs had passed the checks that this one failed."}}, "run_times": {"this_property": ["r²SCAN single point, 2 runs (13 atoms): 16 s (4×4×4 k-mesh) and 26 s (7×7×7 k-mesh) on 4 vCPUs (Intel Xeon).", "r²SCAN relaxation (13 atoms, 6×6×6 k-mesh, 2 steps): 12 s on 16 vCPUs (Intel Xeon).", "r²SCAN DFPT electron–phonon coupling with its ground state, Boltzmann resistivity and Eliashberg equations (13 atoms, 4×4×4 k-mesh, 2×2×2 q-mesh, 12×12×12 fine k- and q-mesh): 12 min on 60 vCPUs (Intel Xeon).", "Together these used 12 vCPU-hours."]}}